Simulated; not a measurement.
{"step": "Si2H6* → SiH3SiH2* + H*", "covered_by": "Cl*, 8 in the cell, or 7.2 a nm²", "face": "Mo(321)", "about": "Part of a network of reactions for the thermal atomic layer deposition of Mo on itself. The slab was cut from the crystal at rev-vdW-DF2's lattice (a = 3.149 Å), and is 8.2 Å thick, with its lowest 45% of atoms held. It has narrow (110) terraces, between close-packed steps. In rev-vdW-DF2's tests of this slab with Cl, CO and an adatom, a finer k-mesh than the energies' moved an energy of adsorption by up to 0.02 eV (0.9%), a wider cell (where the site was the same) by 0.010 eV (0.5%), and more held layers by 0.007 eV (0.4%), where the percentages are of those energies' mean size.", "method": "Plane-wave PAW DFT in our DFT code. rev-vdW-DF2 made the structures and vibrations, from starts that learned potentials proposed, and r²SCAN+rVV10, optB88-vdW and RPBE are single points on those structures. optB88-vdW is close kin to rev-vdW-DF2, so their agreement shows little. RPBE has no dispersion, so it binds large fragments too weakly, to the slab and to each other. A star marks what is adsorbed. Energies are electronic, with no zero-point energy unless they say so. PET-MAD ran with D3 dispersion. The slab is Mo66, with its lowest 30 atoms held, in a cell of 1.11 nm² by 25 Å, with a dipole correction. Its k-mesh is 2×2 shifted for structures and 3×3 for energies, which are extrapolated from a Gaussian smearing of 0.2 eV. Each energy had a search for lower electronic states. rev-vdW-DF2's also tested for a magnet, and the other methods have spin only where it found one. In a bond or a structure the slab's atoms are marked (s) and the layer's (l), and z is from the slab's highest atom under the layer alone. Atoms count as bonded within 1.22 times the sum of their covalent radii plus 0.1 Å, and hollows of different stacking aren't told apart. Wavenumbers are with the slab held still, so by the reduced mass the stretch of a bond to one of its atoms is too low, by up to about half where that atom is much the lighter. The layer is held still too, so the stretch of a heavy atom's bond to one of its light atoms can be several times too low. The layer's copies are spectators, and whatever the equation names is added to them. Every structure has that same count, which stay whole on the slab but are arranged anew, and its energy is taken against the layer alone, as its own search arranged it, which needn't be the lowest way. What is added can squeeze the spectators into the rest of a small cell, which can cost more than on a wide face at this coverage. Only a metal atom that is added, bare or in a complex, may bond to spectators, and not if one of its ligands is their like. Any other bond to one counts as another species, and so as another step. Whether such a layer would form, or last at a process's temperature, isn't tested here. Each reactant and product is at its lowest found, in a cell of its own with the whole layer. But Si2H6* was sought by landing the free molecule, so a lower form may lie behind a barrier. A path may pass through such a form, and the values still count from the given one.", "the_layer_alone_in_rev-vdW-DF2": {"copies_by_their_bonds": {"Cl to 2 Mo": 5, "Cl to 3 Mo": 3}}, "search": "The learned potential PET-MAD began 18 scans and 40 guesses with the bonds half made, tried tops in 48 further arrangements of the spectators, and refined the lowest. DFT tried 3 of its lowest paths, and a lower one may exist. Moves between sites, of the spectators too, are taken to be faster than the step.", "known_errors": ["Against 15 barriers of small molecules on Ru, Rh, Ir and NiAl, derived from measurements (three are those of functionals that match molecular beams, one of them RPBE), the mean absolute error was 0.41 eV (46% of the mean size) in rev-vdW-DF2, 0.50 (55%) in r²SCAN+rVV10, 0.35 (39%) in optB88-vdW and 0.16 (18%) in RPBE. On average rev-vdW-DF2 put the 7 from the gas 0.56 eV (77%) too low, the 5 splittings on the surface 0.29 eV (31%) too low and the 3 recombinations 0.28 eV (22%) too high. In rev-vdW-DF2, 29 differences between them of over 0.2 eV (0.87 on average) were 58% off, and 86% had the right sign. So rev-vdW-DF2 missed our pass mark (0.2 eV and 25%, with differences under 50% off and 85% right in sign). RPBE met it. Trends between faces are barely tested. No measured case had a halogen, a precursor or a large ligand, or was on Mo or a silicide.", "That check is of clean faces. Among spectators only two values were checked, water's binding among O on Ru and CO's barrier to burning among O on Rh (with 0.44 of a layer, against the measured 0.5), and the mean absolute error was 0.18 eV (20% of the mean size) in rev-vdW-DF2, 0.33 (37%) in r²SCAN+rVV10, 0.18 (21%) in optB88-vdW and 0.27 (30%) in RPBE. These are too few for a pass.", "A lower arrangement may exist. A fragment that is no step's reactant has seldom had such a start.", "Of 161 random states and tops on covered faces, a search twice as long from another seed found one lower by over 0.1 eV for 29 (18%), by 1.12 eV at most, and only a higher one for 25. It found one for 1 of the 2 that had none.", "In 14 random cases with no spin in the narrower cells, VASP's r²SCAN+rVV10 gave the saddles' heights over their two ends within 0.008 eV of this program's on average (1.0% of their mean size), and 0.04 eV at worst."], "outcome": "The top is a saddle that was converged on DFT's forces, with a negative curvature along its mode. DFT relaxations from its two sides gave the structures before and after it. Those could stop at 0.05 eV/Å, so either may be a shelf and no true minimum.", "top_above_the_reactants_eV": {"covered": {"rev-vdW-DF2": 0.13, "r²SCAN+rVV10": 0.14, "optB88-vdW": 0.12, "RPBE": 0.05, "range": "0.09 eV, 82% of their mean size (0.02 eV without RPBE)"}}, "top_above_the_free_molecule_eV": {"covered": {"rev-vdW-DF2": -0.85, "r²SCAN+rVV10": -1.09, "optB88-vdW": -0.53, "RPBE": 0.8, "range": "1.89 eV, 231% of their mean size (0.56 eV without RPBE)", "signs": "differ, but only by RPBE's"}}, "top_above_the_products_eV": {"covered": {"rev-vdW-DF2": 1.59, "r²SCAN+rVV10": 1.77, "optB88-vdW": 1.41, "RPBE": 1.32, "range": "0.45 eV, 30% of their mean size (0.36 eV without RPBE)"}}, "reaction_energy_eV": {"covered": {"rev-vdW-DF2": -1.46, "r²SCAN+rVV10": -1.63, "optB88-vdW": -1.29, "RPBE": -1.27, "range": "0.36 eV, 25% of their mean size (0.34 eV without RPBE)", "signs": "agree"}, "clean": {"rev-vdW-DF2": -1.48, "r²SCAN+rVV10": -1.68, "optB88-vdW": -1.39, "RPBE": -1.42}}, "entrance": "PET-MAD pressed the molecule through the layer onto the slab and lifted it off in several ways, and DFT relaxed only the highest point of the lowest one or two, with the height of its centre held and springs that keep its bonds from stretching far, which can raise it. A point whose layer then moved by over 0.8 Å is passed over, so the easiest way in may be lower. It lay 4.5 Å from the slab, and at -0.24 eV against the free molecule in rev-vdW-DF2. So no clear barrier over the gas was seen, but the potential may hide one further in.", "rates": {"about": "By transition-state theory, at kT/h over the highest in free energy of the top and the two sides, with no tunnelling, diffusion or count of equivalent paths. Where two fragments meet, a constant is per site, and is to be multiplied by both coverages. The adsorbate's atoms vibrate harmonically on a rigid slab, with imaginary modes and those under 50 cm⁻¹ raised to that, which understates the entropy of what is loosely bound. They leave out the layer's own vibrations and the entropy of its arrangements.", "°C": [200, 300, 400], "forward": {"rev-vdW-DF2_zero_point_change_to_the_top_eV": -0.05, "rev-vdW-DF2_prefactor_over_the_top_at_300_°C_per_s": "7.9e+12", "log10_rate_constant_per_s": {"rev-vdW-DF2": [11.9, 12.1, 12.3], "r²SCAN+rVV10": [11.9, 12.1, 12.2], "optB88-vdW": [12.1, 12.3, 12.4], "RPBE": [12.8, 12.8, 12.9], "range": [0.9, 0.7, 0.7], "range_without_RPBE": [0.2, 0.2, 0.2]}}, "backward": {"rev-vdW-DF2_zero_point_change_to_the_top_eV": -0.08, "rev-vdW-DF2_prefactor_over_the_top_at_300_°C_per_s": "3.2e+13", "log10_rate_constant_per_s": {"rev-vdW-DF2": [-2.7, 0.2, 2.3], "r²SCAN+rVV10": [-4.6, -1.3, 1.0], "optB88-vdW": [-0.7, 1.8, 3.7], "RPBE": [0.3, 2.6, 4.3], "range": [4.9, 3.9, 3.3], "range_without_RPBE": [3.9, 3.1, 2.7]}}, "from_the_gas": {"about": "Of an ideal gas that is trapped at every collision, and then either leaves or takes this step, on 15 sites a nm². It assumes a free way to where the path begins, which may be a ready hole in the layer, so the real chance may be orders of magnitude lower.", "collisions_per_site_and_s_at_10_Pa": [10000.0, 9300.0, 8600.0], "log10_chance_per_collision_if_the_way_in_is_free": {"rev-vdW-DF2": [0.0, 0.0, 0.0], "r²SCAN+rVV10": [0.0, 0.0, 0.0], "optB88-vdW": [0.0, -0.2, -0.5], "RPBE": [-12.9, -11.4, -10.3], "range": [12.9, 11.4, 10.3], "range_without_RPBE": [0.0, 0.2, 0.5]}}}, "in_rev-vdW-DF2": {"apart": {"Si2H6*": "Si to 1 Mo; H to 1 Mo (×3); Si to 4 Mo", "H*": "H to 3 Mo", "SiH3SiH2*": "Si to 6 Mo; H to 1 Mo (×2); Si to 2 Mo"}, "along_the_path": {"before": {"eV_against_the_top_on_the_structures_mesh": -0.03, "parting_Si5–H6_Å": 1.75, "bonded": "Si to 1 Mo; H to 1 Mo (×3); Si to 4 Mo"}, "top": {"eV_against_the_top_on_the_structures_mesh": 0.0, "parting_Si5–H6_Å": 2.02, "bonded": "Si to 1 Mo; H to 1 Mo (×3); Si to 4 Mo"}, "after": {"eV_against_the_top_on_the_structures_mesh": -0.32, "parting_Si5–H6_Å": 3.1, "bonded": "Si to 1 Mo; H to 1 Mo (×2); Si to 4 Mo; H to 3 Mo"}}, "at_the_top": {"bonds_to_the_slab_Å": {"Si1–Mo(s)": [2.64], "H4–Mo(s)": [1.91], "Si5–Mo(s)": [2.46, 2.67, 2.81, 3.12], "H6–Mo(s)": [1.79], "H8–Mo(s)": [1.91]}, "own_bonds_Å": {"Si1–H2": 1.49, "Si1–H3": 1.49, "Si1–H4": 1.64, "Si1–Si5": 2.43, "Si5–H7": 1.5, "Si5–H8": 1.66}, "bader_charge_e": -0.52, "bader_charges_e": {"Si1": 1.64, "H2": -0.62, "H3": -0.63, "H4": -0.59, "Si5": 1.15, "H6": -0.33, "H7": -0.58, "H8": -0.56}, "work_function_eV": {"the_layer_alone": 5.08, "with_it": 4.67}, "wavenumbers_cm-1": "470i 94 116 178 208 291 343 404 444 481 513 571 597 725 749 895 1270 1276 1351 1372 1611 2086 2142 2169", "to_the_nearest_spectators_Å": ["H4–Cl(l) 2.63", "H4–Cl(l) 3.11", "Si1–Cl(l) 3.32"], "structure_Å": "Si1 0.00 0.00 2.50; H2 0.91 0.45 3.60; H3 -1.41 -0.07 2.97; H4 0.00 1.31 1.52; Si5 0.64 -2.04 1.36; H6 -1.21 -1.97 0.55; H7 0.31 -2.99 2.48; H8 2.27 -1.93 1.64; Mo(s) 0.65 0.40 -0.02; Mo(s) -0.22 -1.98 -0.95; Mo(s) 1.77 -3.86 -0.91; Mo(s) 2.77 -1.49 -0.15; Cl(l) -1.61 3.37 1.91; Cl(l) 1.84 3.67 0.67; Cl(l) 2.87 0.72 1.00"}}, "notes": ["In RPBE the reactant lies above the free molecule at this structure, so barriers and rates from that state mean little there."], "doubts": ["Some of these results are doubtful; see the notes after them."], "notes_on_the_results": {"doubts": ["In rev-vdW-DF2 1 of 6 starts of Si2H6* didn't stay as they were. The lowest of those became SiH3SiH2* + H*, 0.35 eV below the given state, which may be short-lived.", "On PET-MAD 29 of 56 starts of Si2H6* broke up, so it may split where it reaches the slab, as most of those starts put it in a ready hole in the layer. Its state is only the lowest that stayed whole.", "In rev-vdW-DF2 2 of 3 starts of Si2H6* on the clean face didn't stay as they were. The lowest of those became 2 SiH* + 4 H*, 3.87 eV below the given state, which may be short-lived.", "On PET-MAD 40 of 40 starts of Si2H6* on the clean face broke up, so it may split as it lands. Its state is only the lowest that stayed whole.", "In rev-vdW-DF2 2 of 5 starts of SiH3SiH2* didn't stay as they were. The lowest of those became SiH3SiH* + H*, 0.55 eV below the given state, which may be short-lived.", "In rev-vdW-DF2 4 of 6 starts of SiH3SiH2* on the clean face didn't stay as they were. The lowest of those became 2 SiH2* + H*, 0.03 eV below the given state, which may be short-lived."]}, "run_times": ["a search for a fragment's layers with the learned potential PET-MAD (84 atoms): 1,745 s on 16 vCPUs (AMD EPYC).", "anneals by molecular dynamics, and relaxations with a learned potential, and not DFT (74 atoms): 164 s on one shared H100.", "relaxations with a learned potential, and not DFT (74 atoms): 1 s on one shared H100.", "rev-vdW-DF2 relaxation of a slab in our DFT code, 5 runs (74 atoms): 88 to 117 s each on 16 vCPUs (AMD EPYC).", "rev-vdW-DF2 single point on a slab in our DFT code, with a search for lower electronic states, 3 runs (74 to 82 atoms): 23 to 746 s each on 16 vCPUs (AMD EPYC, Intel Xeon).", "a search for a fragment's poses with the learned potential PET-MAD (74 atoms): 221 s on 16 vCPUs (AMD EPYC).", "a search for a fragment's poses among spectators with the learned potential PET-MAD (82 atoms): 1,344 s on 16 vCPUs (Intel Xeon).", "a search for a step's saddles with the learned potential PET-MAD (82 atoms): 1,123 s on 16 vCPUs (AMD EPYC).", "rev-vdW-DF2 search for a saddle and its ends in our DFT code, with the learned potential PET-MAD choosing the steps (82 atoms): 656 s on 16 vCPUs (Intel Xeon).", "r²SCAN+rVV10 single point on a slab in our DFT code, with a search for lower electronic states, 2 runs (74 to 82 atoms): 201 to 235 s each on 16 vCPUs (AMD EPYC, Intel Xeon).", "optB88-vdW single point on a slab in our DFT code, with a search for lower electronic states, 2 runs (74 to 82 atoms): 51 to 78 s each on 16 vCPUs (AMD EPYC).", "RPBE single point on a slab in our DFT code, with a search for lower electronic states, 2 runs (74 to 82 atoms): 39 to 65 s each on 16 vCPUs (AMD EPYC).", "rev-vdW-DF2 force constants of an adsorbate by finite differences in our DFT code, 2 runs (82 atoms): 678 to 1,064 s each on 16 vCPUs (Intel Xeon)."]}